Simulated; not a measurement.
{"formula": "Sr6Te3SeS2", "space_group": "C2/m", "property": "lattice thermal conductivity", "of": {"temperature_K": 600}, "method": {"name": "the phonons' Boltzmann equation with three-phonon, four-phonon and isotope scattering, and wave-like tunnelling between branches, on forces from r²SCAN+rVV10", "program": "The DFT code, phono3py 4.13 and FourPhonon 1.3, with our own scripts for the force constants", "known_error": "In our test of r²SCAN near 300 K on 44 crystals that are bonded in three dimensions, it lay typically 13% above single crystals' measured values and 50% above polycrystals', and one in ten was off by a factor of 2."}, "notes": ["Te and Se are ordered here on sites with like surroundings, over which a real sample may mix them at random. The conductivity is the ordered model's. Scattering by disorder is left out, so the disordered alloy's may be several times lower, above all where it mixes unlike masses.", "The conductivity is a mean over directions, for the perfect lattice as it is at 0 K, whether or not that survives to this temperature.", "The force constants were fitted to the forces in 118 randomly displaced supercells, with Born charges found by perturbation theory with r²SCAN.", "The strongest bonds set the cubic forces' share, which says little of a loosely held atom.", "The carriers' medians are weighted by the heat that each mode carries, and that of the free path needn't be the product of the other two. These medians follow whichever modes still carry the heat, so more scattering can raise them.", "Branches are counted from the lowest at each wavevector.", "The phonons' mesh has 810 wavevectors, and a listed mode's share of the heat is that of all its equivalent wavevectors together. The modes nearest Γ also stand for the longer waves that the mesh misses, so their shares, and those of the lowest frequencies, depend on the mesh.", "Tunnelling between branches is in the conductivity, and is left out of the shares of the heat and of the medians.", "An element's sites are numbered in the order in which the structure lists them.", "Wavevectors q are in the reciprocal axes of the conventional cell. After ≡ comes the shortest equivalent one.", "The values leave out spin–orbit coupling.", "The remaining notes are on the crystal's structure and ground state.", "The gap in r²SCAN+rVV10 is typically 20 to 30% too narrow, by our tests.", "With spin–orbit coupling a gap in r²SCAN+rVV10 is usually too narrow, so it needn't be nearer the real one than the gap without."], "values": {"conductivity_W_per_m_K": 2.2, "conductivity_by_axis_W_per_m_K": {"a": 2.2, "b": 2.0, "c": 2.4}, "isotopically_pure_conductivity_W_per_m_K": 2.2, "conductivity_in_100_nm_grains_W_per_m_K": 1.6, "conductivity_by_axis_within_one_100_nm_grain_W_per_m_K": {"a": 1.6, "b": 1.5, "c": 1.8}, "frequency_below_which_heat_is_carried_in_100_nm_grains_cm-1": {"50%": 54, "90%": 104}, "percent_of_heat_by_the_lowest_three_branches_in_100_nm_grains": 62, "lattice_thermal_diffusivity_mm2_per_s": 1.7, "isochoric_heat_capacity_MJ_per_m3_K": 1.27, "heat_carriers": {"median_free_path_nm": 18, "median_speed_km_per_s": 2.0, "median_lifetime_ps": 7.6, "percent_of_heat_capacity_that_carries_half_the_heat": 1.9}, "frequency_below_which_heat_is_carried_cm-1": {"50%": 44, "90%": 97}, "percent_of_heat_by_frequency_cm-1": {"0 to 20": 20, "20 to 40": 23, "40 to 60": 26, "60 to 80": 14, "80 to 100": 8, "100 to 120": 6, "over 120": 3}, "percent_of_heat_by_branch": {"1": 35, "2": 18, "3": 18, "4": 2, "5": 3, "6": 3, "7 to 36": 21}, "modes_that_carry_the_most_heat": [{"branch": 1, "at": "q = (0, 1/5, 0)", "equivalent_wavevectors": 2, "frequency_cm-1": 10, "speed_km_per_s": 2.1, "lifetime_ps": 270, "percent_of_heat": 3.1}, {"branch": 1, "at": "q = (1/9, 0, −1/9)", "equivalent_wavevectors": 2, "frequency_cm-1": 12, "speed_km_per_s": 2.1, "lifetime_ps": 240, "percent_of_heat": 2.6}, {"branch": 3, "at": "q = (0, 0, 1/9)", "equivalent_wavevectors": 2, "frequency_cm-1": 20, "speed_km_per_s": 3.9, "lifetime_ps": 70, "percent_of_heat": 2.6}, {"branch": 2, "at": "q = (1/9, 0, −1/9)", "equivalent_wavevectors": 2, "frequency_cm-1": 12, "speed_km_per_s": 2.1, "lifetime_ps": 220, "percent_of_heat": 2.4}, {"branch": 3, "at": "q = (1/9, 0, 0)", "equivalent_wavevectors": 2, "frequency_cm-1": 20, "speed_km_per_s": 3.9, "lifetime_ps": 57, "percent_of_heat": 2.1}, {"branch": 1, "at": "q = (0, 1/5, 1/9)", "equivalent_wavevectors": 4, "frequency_cm-1": 15, "speed_km_per_s": 2.1, "lifetime_ps": 78, "percent_of_heat": 1.5}, {"branch": 1, "at": "q = (1/9, 1/5, 0)", "equivalent_wavevectors": 4, "frequency_cm-1": 15, "speed_km_per_s": 2.1, "lifetime_ps": 68, "percent_of_heat": 1.3}, {"branch": 1, "at": "q = (1/9, 1/5, 1/9)", "equivalent_wavevectors": 4, "frequency_cm-1": 20, "speed_km_per_s": 2.0, "lifetime_ps": 86, "percent_of_heat": 1.2}], "heat_capacity_weighted_anharmonic_linewidth_percent_of_frequency": 3.1, "that_linewidth_without_four_phonon_scattering_percent": 2.0, "cubic_forces_at_classical_thermal_displacements_percent_of_harmonic": 26, "four_phonon_percent_of_heat_carrying_phonons_scattering": 13, "tunnelling_percent_of_conductivity": 12}, "structure": {"cell": {"a": 7.793, "b": 13.497, "c": 7.841, "beta": 109.35}, "sites": [["Sr", "4i", 0.2371, 0, 0.7283], ["Sr", "8j", 0.246, 0.3304, 0.7295], ["Te", "2a", 0, 0, 0], ["Te", "4g", 0, 0.3351, 0], ["Se", "2d", 0, 0.5, 0.5], ["S", "4h", 0, 0.1668, 0.5]], "relaxed_in": "r²SCAN+rVV10", "starting_structure": "a calculated one from the Alexandria database"}, "ground_state": {"method": "r²SCAN+rVV10", "program": "dft", "energy_above_hull_meV_per_atom": 35, "magnetic_order": "none"}, "notes_on_the_results": {"notes": ["The conductivity would be 17% higher without four-phonon scattering, and 1% lower in the relaxation-time approximation.", "Our own correction for the longest sound waves, which phono3py's mesh samples poorly, gives 8% of the conductivity.", "The grains' walls are taken to scatter every phonon. The conductivity in grains includes 0.25 W/(m K) of tunnelling, which was calculated again with the walls' scattering added to the modes' widths. The values by axis within one grain include tunnelling.", "Tunnelling isn't calculated again for the mean values without four-phonon scattering and with one isotope of each element, but is held at 0.25 W/(m K).", "By the fitted force constants, the lowest optical mode at Γ is 71 cm⁻¹, with 51% of its kinetic energy on Te (35% on Te1 and 16% on Te2) and 48% on Sr (33% on Sr2 and 15% on Sr1); and the lowest mode of the waves that double the cell, at the zone-boundary point q = (1, 0, 0) ≡ (0, 1, 0), is 48 cm⁻¹, with 46% of its kinetic energy on Sr (31% on Sr1 and 14% on Sr2), 41% on Te (27% on Te1 and 13% on Te2) and 12% on Se. A mode can be low because its atoms are heavy, so these shares needn't show which atom is held most loosely.", "A separate calculation of its harmonic spectrum, by frozen waves, found no imaginary mode at its own wavevectors."]}, "run_times": {"this_property": ["Drawing of randomly displaced supercells: 1 s on 4 vCPUs (AMD EPYC).", "r²SCAN+rVV10 single point, 122 runs: from 7 s (36 atoms, 6 k-points) to 40 s (60 atoms, 12 k-points) on 16 vCPUs, summing to 34 min.", "r²SCAN DFPT permittivity and Born charges with their ground state (12 atoms, 36 k-points, further k-points of its own for the field's response): 31 s on 16 vCPUs (AMD EPYC).", "phono3py and FourPhonon, phonon Boltzmann transport with three-phonon scattering and randomly sampled four-phonon processes, after a fit of force constants to given forces (12 atoms, 810 three-phonon q-points): 6.2 min on 16 vCPUs (AMD EPYC).", "Together these used 11 vCPU-hours."]}}